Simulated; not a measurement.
{"defect": "a dangling bond on Al, backed by three N", "passivant": "NH₂", "place": "0.7 Å into the Al₀.₂₅Ga₀.₇₅N from interface 1, the metal face, (0001), of Al₀.₂₅Ga₀.₇₅N under Si₃N₄", "stack": "Si₃N₄ on the polar faces of Al₀.₂₅Ga₀.₇₅N", "series": ["one dangling bond's passivants (at H159, a dangling bond on Al, backed by three N) in a stack of Si₃N₄ on the polar faces of Al₀.₂₅Ga₀.₇₅N, by the passivant", "NH₂ on the dangling bonds in a stack of Si₃N₄ on the polar faces of Al₀.₂₅Ga₀.₇₅N", "NH₂, at the dangling bond that H159 leaves in a stack of Si₃N₄ on the polar faces of Al₀.₂₅Ga₀.₇₅N, and in stacks of the same bonding, by the channel's share of Al"], "model": "The clean cell has 292 atoms and is 11.5 × 11.5 Å in the plane. It repeats 12 Å of Al₀.₂₅Ga₀.₇₅N and 11 Å of amorphous Si₃N₄, with no vacuum. In the plane the Al₀.₂₅Ga₀.₇₅N has r²SCAN's lattice constant of GaN (a = 3.184 Å). About a quarter of each plane's cations are Al, at random, but its band edges are an ordered alloy's. The film is one small network of about 3.0 g/cm³, which stands in for the glass. 10% of its atoms are H, which its band edges and permittivity leave out. Interface 1 has ten Ga–N and three Al–N bonds to the film. Interface 2 has seven N–Si bonds to the film, with three threefold N atoms left unbonded to it. Both faces' bonding was chosen by counting electrons, to fill every bond and to offset the crystal's polarisation. In r²SCAN the highest filled level, which lies mostly on N in the film, is 0.5 eV over the channel's valence edge. The cell has one twofold N atom, five fourfold N atoms and one fivefold Si atom. The cell has the bonds of a model of Si₃N₄ on the polar faces of GaN. That is one of 48 networks that were annealed by switching bonds under a model of springs, with 21 H atoms on chosen sorts of site. The learned potential PET-MAD relaxed the lowest, and r²SCAN chose among eight for a low energy, a clean gap, a small field in the channel and a usual density. The cell was aged until 47 anneals and pushes with PET-MAD proposed nothing that r²SCAN put 0.01 eV lower. r²SCAN then relaxed its atoms and its period. A real interface has many local structures, and this is only one.", "method": "Plane-wave PAW DFT in our DFT code, with waves that fade out about a cutoff of 510 eV and end at 561, the one k-point (¼, ¼, ¼) and 0.01 eV of Gaussian smearing. The meta-GGA r²SCAN and the screened hybrid HSE06 each relaxed all the atoms, at a fixed lattice. The learned potential PET-MAD, which knows no charge, relaxed 12 starts of the bare defect and 62 with the passivant, and proposed their forms. Rough neutral single points, and then the relaxed states' orbitals, suggested which charges could be stable with the Fermi level between about 0.0 and 5.2 eV on HSE06's scale below. No charge past ±4 was tried, nor past ±2 in a cell that differs from the clean one only by an O atom or an added H. r²SCAN relaxed the likeliest forms, and any that were built by rule, with the charge +1, 0 or −1 when bare and +1 or 0 with the passivant. In each charge that the passivated one held, it also relaxed any new form among the lowest two that another learned potential found from those forms and 32 or more distortions. For the passivated defect that search had two rounds, whose starts and forms are counted together, repeats included. The second had more and other distortions, and handed up to twice as many forms to r²SCAN. HSE06 relaxed the lowest of them, and further starts. Each charge's lowest state was then solved again with a free spin and a search for lower electronic states. A charge counts only if it stays at the defect, and its periodic images are removed by this study's own solution of Komsa and Pasquarello's model for layered dielectrics. The single points are only of the charges that HSE06 holds. So small a cell can't show a shallow level. A layer's band edges are calculated apart, in the same functional on a k-mesh, and lined up by the potential at its inner atoms. They are the bulk material's, and lack a thin layer's confinement, though a monolayer's are those of the lone sheet. A crystal's have r²SCAN's shift from spin–orbit coupling, which nothing else has, and a glass's lie in the tails of its bands. No energy has vibrations or temperature.", "known_errors": "Against 10 measured activation energies of H₂'s reaction with dangling bonds and of the H's loss, with zero-point terms, HSE06 was 0.35 eV off on average (16% of their size). That missed our marks, but beat predicting no change between like cases. The others' mean misses were: HISS 0.36 eV (17%), r²SCAN 0.39 eV (18%). At the Si and Ge of a channel, its barriers counted from H₂ in the gas were on average 0.33 eV too low (21%), and its energies to free an H atom 0.48 eV too high (18%). Some of the measured barriers count from H₂ dissolved in the oxide, which could move that first error by 0.1 eV (6%) either way. Those are all in Si, SiGe, SiC or SiO₂, and no other material's, passivant's or step's energy was checked. r²SCAN's anharmonic X–H stretches were on average 2.6% from 12 measured ones, some of them on free surfaces. That failed our check, as it did no better between like cases than predicting no change. Against 10 measured levels of dangling bonds at Si and SiC under SiO₂, HSE06 was 0.58 eV off on average (28% of the gap). That failed our check, as it did no better between like cases than predicting no change. On Si its +1/0 levels were on average 0.31 eV too low (28%), and its 0/−1 levels 0.13 eV too high (12%). On SiC those of a C adatom over a second-layer C, which may not be the measured centre, were 2.01 eV too high (62%). On the hollow site, which was tried afterwards, its +1/0 level was 0.43 eV too low (13%), and its 0/−1 level 0.92 eV too high (28%). Against 46 measured levels of main-group defects in bulk crystals, placed in the middle of such stacks' channels, HSE06 gave a value for 43, and was 0.13 eV off on average (7% of the gap). That missed our marks, but beat predicting no change between like cases. Against 24 measured levels of transition metals placed likewise, HSE06 was 0.18 eV off on average (13% of the gap). That passed our check. Against 9 measured levels in insulators, which are less surely assigned, HSE06 gave a value for 7, and was 0.54 eV off on average (8% of the insulator's calculated gap), mostly too low. That missed our marks, but beat predicting no change between like cases. Against 36 measured valence offsets at insulators, HSE06 was 0.73 eV off on average (36% of their size), mostly too low. That missed our marks, but beat predicting no change between like cases. HSE06's isotropic hyperfine couplings were a median of 22% from 9 measured ones. That missed our marks, but beat predicting no change between like cases. This stack's HSE06 barrier for holes from Al₀.₂₅Ga₀.₇₅N into amorphous Si₃N₄, at its (0001) face, is 0.83 eV (19% of the latter layer's calculated gap) under one laboratory's measurement. This stack's HSE06 barrier for electrons from Al₀.₂₅Ga₀.₇₅N into amorphous Si₃N₄, at its (0001) face, is 0.70 eV (94%) over one laboratory's measurement. At the nitride's K centre (a dangling bond on Si with three N behind it), HSE06 had the neutral's spin on that Si, as measured, at 6 of 6 sites, and the measured negative U at 2 of 6 sites (with no value at 1). The mean of its two levels was 1.22 eV too low (27% of the gap). This is no independent check. A 4×4 k-mesh moved r²SCAN's formation energies of seven defects by up to 0.03 eV (about 1%) in a stack on Si that is 12 Å wide, and a Si vacancy's by 0.18 eV (about 5%) in one of 11 Å. The search for forms had one round unless the method says two, and it can miss a lower one, above all in a glass. After one round, a harder search put some charge over 0.1 eV lower in r²SCAN in 18 of 70 random defects, by 0.55 eV on average (19% of those formation energies) and up to 1.3. After two, a third round did so in 8 of 50 others, by 0.47 eV on average (23% of those formation energies) and up to 1.0. A state with fewer than two unpaired electrons had our DFT code's light search for lower electronic states, and its standard one lowered none of 180 such states. In 139 defects, VASP's r²SCAN levels on the same structures differed by 0.02 eV on average (0.8% of the first layer's HSE06 gap). In 73 cases drawn at random, a wider search from another seed found a passivated form over 0.1 eV lower in r²SCAN for 21, by up to 3.44 eV (74% of its binding energy). In 69 cases, VASP's r²SCAN binding energy on the same structures differed by 0.03 eV on average (0.5%).", "notes": ["The stack was built round an H atom at this site, so a larger passivant may have less room than one that was there as the insulator grew.", "In each charge the search preferred forms in which the passivant stays as a cap on that atom. One with other bonds can be lower.", "In HSE06 the valence band of amorphous Si₃N₄ reaches into the gap of Al₀.₂₅Ga₀.₇₅N, to 0.74 eV, so a level or a Fermi level under that lies in that band.", "Bare: At a level outside the gap of Al₀.₂₅Ga₀.₇₅N, one of the two charges would in time give its carrier to those bands. It stays at the defect here, since this thin cell's gap is wider or its own atoms hold it.", "With the passivant: Other charges were tried only in r²SCAN, which gave none that HSE06 took up. This cell can't show a shallow level.", "With the passivant: In charge 0 it lies 0.7 Å into the amorphous Si₃N₄ from interface 1, the metal face, (0001), of Al₀.₂₅Ga₀.₇₅N under Si₃N₄."], "conventions": "Edges, levels and orbitals count from each functional's own valence edge of Al₀.₂₅Ga₀.₇₅N, where that layer comes nearest to the bare defect. A built-in field makes that edge vary with depth, which moves any energy that changes the charge. A binding energy is what it takes to remove the passivant, and a reaction energy is negative where passivation gives energy off. An energy at an edge or at mid-gap has the Fermi level there in Al₀.₂₅Ga₀.₇₅N, and each defect in its lowest held charge. Atoms keep their numbers in the clean stack, added ones follow those, and z runs across the layers. Each near atom is at its periodic image nearest the defect, so a bond may cross the cell's edge. An IAO charge is an atom's charge in our DFT code's intrinsic atomic orbitals.", "band_edges_eV": {"HSE06": {"Al₀.₂₅Ga₀.₇₅N": {"valence": 0.0, "conduction": 3.72}, "amorphous Si₃N₄": {"valence": 0.74, "conduction": 5.18}}, "HISS": {"Al₀.₂₅Ga₀.₇₅N": {"valence": 0.0, "conduction": 4.6}, "amorphous Si₃N₄": {"valence": 0.67, "conduction": 5.94}}, "TASK": {"Al₀.₂₅Ga₀.₇₅N": {"valence": 0.0, "conduction": 3.68}, "amorphous Si₃N₄": {"valence": 0.83, "conduction": 5.34}}, "r²SCAN": {"Al₀.₂₅Ga₀.₇₅N": {"valence": 0.0, "conduction": 2.9}, "amorphous Si₃N₄": {"valence": 0.8, "conduction": 4.35}}, "G₀W₀ from HSE06, in the bulk crystal, on HSE06's scale, with no like correction to the defect's levels": {"known_error": "G₀W₀'s edges aren't shown to be better than the hybrids'. It has no vertex terms or vibrations, its gap of Si is 1.41 eV, or 26% over the 1.12 measured at room temperature, and a start from r²SCAN made seven crystals' gaps 6 to 15% narrower.", "Al₀.₂₅Ga₀.₇₅N": {"valence": -0.83, "conduction": 3.66}}}, "binding_energy_eV": {"against a free NH₂ radical": {"with both in charge 0": {"HSE06": 3.51, "HISS": 3.74, "r²SCAN": 3.59}, "at the valence edge": {"HSE06": 0.31, "HISS": 0.04, "r²SCAN": 1.07}, "at mid-gap": {"HSE06": 2.17, "HISS": 2.34, "r²SCAN": 2.52}, "at the conduction edge": {"HSE06": 3.51, "HISS": 3.74, "r²SCAN": 3.59}}}, "reaction_energy_at_mid-gap_eV": {"exchanging atoms with N₂ molecules and H₂ molecules": {"HSE06": -0.69, "HISS": -0.99, "r²SCAN": -1.03}, "from NH₃, giving off 1/2 H₂": {"HSE06": 0.42, "HISS": 0.24, "r²SCAN": -0.04}}, "effect on the gap of Al₀.₂₅Ga₀.₇₅N": {"bare, it has a deep level in the gap; with the passivant, it is neutral across the gap": ["HSE06", "HISS", "r²SCAN"]}, "lowest_held_charges_as_the_Fermi_level_rises_through_that_gap": {"bare": {"HSE06": ["+1", "0"], "HISS": ["+1", "0"], "TASK": ["+1", "0"], "r²SCAN": ["+1", "0"]}, "passivated": {"HSE06": ["0"], "HISS": ["0"], "r²SCAN": ["0"]}}, "charge_transition_levels_eV": {"bare": {"+1/0": {"HSE06": 3.2, "HISS": 3.7, "TASK": 2.88, "r²SCAN": 2.52}, "0/−1": {"HSE06": 4.01, "HISS": 4.69, "TASK": 3.98, "r²SCAN": 3.41}}, "passivated": "No deep level was found."}, "agreement_of_the_functionals": {"spread_of_the_binding_energy_at_mid-gap": "0.35 eV, or 16% of HSE06's binding energy", "all_give_the_reaction_with_the_elements_one_sign": true, "all_give_one_effect_on_the_gap": true}, "bare_at_mid-gap_in_HSE06": [{"charge": "+1", "net_spin_moment_mu_B": 0, "atoms": [{"atom": "Al136", "bonds_angstrom": {"N129": 1.841, "N121": 1.843, "N122": 1.844}, "bond_angles_degrees": [118.4, 120.6, 121.0], "iao_charge": 1.14, "iao_charge_in_the_clean_stack": 0.92}], "largest_move_of_a_host_atom_angstrom": {"within 5 Å": 0.51, "beyond": 0.07}, "included_correction_for_periodic_images_eV": 0.11}], "passivated_in_HSE06": [{"charge": "0", "net_spin_moment_mu_B": 0, "atoms": [{"atom": "N293", "bonds_angstrom": {"H294": 1.002, "H295": 1.011, "Al136": 1.791}, "bond_angles_degrees": [107.3, 119.6, 122.1], "iao_charge": -0.93}, {"atom": "H294", "bonds_angstrom": {"N293": 1.002}, "iao_charge": 0.25}, {"atom": "H295", "bonds_angstrom": {"N293": 1.011}, "iao_charge": 0.29}, {"atom": "Al136", "bonds_angstrom": {"N293": 1.791, "N129": 1.9, "N121": 1.909, "N122": 1.918}, "bond_angles_degrees": [92.4, 97.0, 110.8, 112.9, 119.6, 122.8], "iao_charge": 1.09, "iao_charge_in_the_clean_stack": 0.92}], "new_bonds_angstrom": {"Al136–N293": 1.79, "N293–H294": 1.0, "N293–H295": 1.01}, "largest_move_of_a_host_atom_angstrom": {"within 5 Å": 0.18, "beyond": 0.04}, "included_correction_for_periodic_images_eV": 0.0, "near_atoms_angstrom": {"N293": [-0.03, -0.21, 0.12], "H295": [0.8, -0.2, 0.7], "H294": [-0.82, -0.05, 0.72], "Al136": [0.05, 0.46, -1.54], "H186": [0.12, 1.47, 1.28], "N121": [1.43, -0.77, -2.05], "N129": [-1.75, 0.1, -2.02], "N291": [1.22, -0.44, 2.48], "Ga142": [1.04, -2.5, -1.14], "N185": [0.24, 2.18, 2.0], "H156": [-2.07, -1.71, 1.36], "Ga150": [-2.18, -1.64, -1.27], "N122": [0.51, 2.28, -1.91], "N155": [-2.8, -1.2, 0.82], "Si229": [1.0, -2.11, 2.14], "Si194": [-0.42, -0.42, 3.2], "H160": [3.3, -0.12, 0.23], "N280": [-1.69, 0.62, 2.78], "N266": [-2.84, 1.72, 0.38], "N242": [-0.69, -2.03, 2.58], "N240": [1.69, -2.85, 0.83], "Si231": [-2.98, 0.53, 1.59], "N91": [0.1, 0.49, -4.51]}}], "hydrogen's_vibrations_in_r²SCAN": {"charge": "0", "stretches_with_only_that_bond's_atoms_moving_per_cm": [{"bond": "N293–H295", "length_angstrom": 1.013, "with_H": {"harmonic": 3437, "anharmonic_fundamental": 3240}, "with_D": {"harmonic": 2511, "anharmonic_fundamental": 2406}}]}, "higher_forms_with_the_passivant": {"charge 0": {"HSE06": [{"eV_higher": 0.17, "net_spin_moment_mu_B": 0, "new_bonds_angstrom": {"Al136–N293": 1.85, "H186–N293": 1.1, "N293–H294": 1.01, "N293–H295": 1.02}, "broken_bonds_angstrom": {"N185–H186": 1.51}}], "r²SCAN": [{"eV_higher": 0.04, "net_spin_moment_mu_B": 0, "new_bonds_angstrom": {"Al136–N293": 1.79, "N293–H294": 1.0, "N293–H295": 1.01}}, {"eV_higher": 0.17, "net_spin_moment_mu_B": 0, "new_bonds_angstrom": {"Al136–N293": 1.84, "H186–N293": 1.13, "N293–H294": 1.01, "N293–H295": 1.02}, "broken_bonds_angstrom": {"N185–H186": 1.47}}, {"eV_higher": 0.62, "net_spin_moment_mu_B": 0, "new_bonds_angstrom": {"Al136–N293": 1.93, "Si229–N293": 1.94, "N293–H294": 1.02, "N293–H295": 1.03}, "broken_bonds_angstrom": {"Si229–N285": 2.77}}]}}, "charges_tried_and_not_held_with_the_passivant": {"r²SCAN": {"+1": "a hole lay in the stack's own filled states, wholly or in part"}}, "run_times": ["r²SCAN relaxation in our DFT code, 6 runs (291 to 292 atoms): 58 to 401 s each on 16 vCPUs (AMD EPYC).", "search of the defect's forms with the learned potential PET-MAD, 3 runs (291 to 294 atoms): 391 to 529 s each on 16 vCPUs (AMD EPYC).", "r²SCAN single point with a search for lower states in our DFT code, 4 runs (291 to 292 atoms): 137 to 522 s each on 16 vCPUs (AMD EPYC).", "r²SCAN rough single points on the proposed forms in our DFT code, 6 runs (291 to 294 atoms): 39 to 307 s each on 16 vCPUs (AMD EPYC, Intel Xeon, Intel Xeon 6975P-C, Intel Xeon Platinum 8124M).", "HSE06 relaxation in our DFT code (292 atoms): 342 s on 16 vCPUs (AMD EPYC).", "HSE06 single point with a search for lower states in our DFT code, 4 runs (291 to 292 atoms): 34 to 43 s each on one H200.", "HSE06 relaxation in our DFT code, 3 runs (291 atoms): 16 to 29 s each on one H200.", "HISS single point with a search for lower states in our DFT code, 4 runs (291 to 292 atoms): 50 to 84 s each on one H200.", "TASK single point with a search for lower states in our DFT code, 4 runs (291 to 292 atoms): 134 to 381 s each on 16 vCPUs (AMD EPYC).", "r²SCAN relaxation in our DFT code, 9 runs (294 atoms): 12 to 24 s each on one H100.", "relaxations with a learned potential, and not DFT, 2 runs (294 atoms): 12 to 18 s each on one shared H100.", "r²SCAN single point with a search for lower states in our DFT code (294 atoms): 12 s on one H100.", "HSE06 relaxation in our DFT code, 2 runs (294 atoms): 23 to 26 s each on one H100.", "HSE06 single point with a search for lower states in our DFT code (294 atoms): 36 s on one H100.", "HISS single point with a search for lower states in our DFT code (294 atoms): 58 s on one H100.", "r²SCAN displacements of hydrogen in our DFT code (294 atoms): 449 s on 16 vCPUs (AMD EPYC 9755)."]}